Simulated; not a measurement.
{"material": "amorphous Hf₇₆Al₁₃Zr₁₁ oxide", "family": "amorphous high-κ oxides", "design": {"base": "Hf", "second": "Zr", "second_percent": 11, "third": "Al", "third_percent": 13, "fourth": null, "fourth_percent": 0, "nitrogen": 0}, "nominal_atomic_percent": {"Al": 4.43, "Hf": 25.89, "O": 65.93, "Zr": 3.75}, "method": "One cell of this glass, which learned potentials quenched from the melt and DFT then relaxed. One cell's values scatter about the glass's. Springs kept the hot anions from pairing. So fast a quench leaves more disorder than a real glass has, and the composition may really crystallise or unmix. VASP then calculated the cells in r²SCAN+rVV10 at one k-point, without spin. A cell counts as relaxed if no force is over 0.15 eV/Å. A learned potential proposes how the ions follow a strain or a field, and directions in which it slides are pinned. That can leave one cell's modulus a fifth too high. The moduli are Voigt's averages, an upper bound. Neighbours are counted within 1.32 times the cation's usual distance to its three nearest anions, and their means are over the cations. The mean bond length averages each kind of bond's median. The formation energy is from the elements' crystals and molecules, whose runs had their own cutoff and k-meshes, with no correction. The electrons' responses are plain r²SCAN's. The spectrum is of independent electrons on a finer mesh, with the empty bands raised by HSE06's shift. Tauc's line is fitted where α is 30,000 to 200,000 per cm, and no gap is given where it ends well below the cells' lowest transitions. The index is at 633 nm, from ε∞ in a finite field, with that spectrum's dispersion.", "check_against_measurements": {"summary": "Against measurements on dense films and bulk glasses of oxides and oxynitrides, this method's mean error, and its root-mean-square error in a change, were: density 1% low and 5% (45 cases); Young's modulus 18% low and 21% (29 cases); index 1% high and 3% (34 cases); dielectric constant κ 3% low and 37% (76 cases); Tauc gap 13% low and 23% (31 cases, and 1 with no value). Over amorphous materials of all sorts, they were 1% high and 2% for 50 bond lengths, and 1% high and 13% for 53 coordination numbers. No formation energy or thermal conductivity was compared.", "properties": {"density": {"bar": "met", "least_change_taken_as_resolved": "12%"}, "Young's modulus": {"bar": "missed, with an error in a change of 21% (23% among films), against a bar of 11% and 64% for predicting no change", "least_change_taken_as_resolved": "26%"}, "refractive index": {"bar": "missed, with an error in a change of 4.1% among films, against a bar of 3.5% and 19% for predicting no change", "least_change_taken_as_resolved": "7%"}, "dielectric constant κ": {"bar": "missed, with an error in a change of 37% (45% among films), against a bar of 15% and 90% for predicting no change", "least_change_taken_as_resolved": "57%"}, "Tauc gap": {"bar": "missed, with an error in a change of 23%, against a bar of 9% and 39% for predicting no change", "least_change_taken_as_resolved": "26%"}, "mean bond length": {"bar": "missed, with an error in a change of 2.7% among films, against a bar of 2% and 22% for predicting no change", "least_change_taken_as_resolved": "4%"}, "mean coordination number": {"bar": "missed, with an error in a change of 13% (15% among films), against a bar of 10% and 69% for predicting no change", "least_change_taken_as_resolved": "17%"}}}, "atoms_in_the_cell": {"Al": 4, "Hf": 26, "O": 66, "Zr": 4}, "density_g_per_cm3": 8.344, "youngs_modulus_gpa": 165.821, "mean_coordination": 6.265, "mean_bond_length_angstrom": 2.089, "formation_energy_ev_per_atom": -3.68, "bulk_modulus_gpa": 140.656, "shear_modulus_gpa": 63.605, "failures": [], "structure_from_the_learned_potential": {"cubic_cell_side_angstrom": 10.727, "positions_angstrom": {"Al": [[8.298, 7.044, 0.111], [10.304, 0.352, 9.193], [10.602, 2.94, 5.641], [8.973, 2.218, 3.101]], "Hf": [[0.808, 7.306, 2.124], [9.239, 10.258, 1.209], [3.481, 10.724, 2.337], [8.199, 5.554, 2.872], [5.082, 5.553, 1.278], [2.586, 5.285, 9.339], [6.91, 6.795, 5.739], [0.777, 6.109, 5.302], [2.243, 1.65, 0.164], [4.958, 2.453, 9.714], [3.173, 8.445, 10.631], [2.2, 3.629, 2.878], [3.59, 8.122, 4.009], [6.166, 5.358, 8.448], [1.601, 10.352, 5.685], [6.353, 8.375, 2.064], [5.715, 2.581, 2.062], [8.986, 9.953, 6.861], [0.323, 8.08, 9.071], [7.995, 2.143, 9.423], [5.126, 0.915, 7.067], [3.784, 4.456, 6.222], [9.081, 8.754, 4.094], [9.719, 5.261, 8.255], [3.899, 7.639, 7.214], [6.321, 8.649, 9.297]], "O": [[3.948, 4.024, 1.937], [2.722, 6.161, 6.005], [9.054, 3.949, 9.837], [6.862, 6.747, 9.75], [6.458, 4.414, 2.471], [4.97, 7.402, 5.321], [1.211, 5.277, 1.972], [9.216, 1.05, 10.554], [7.283, 1.786, 3.015], [4.838, 1.269, 3.316], [10.59, 9.435, 5.285], [7.797, 8.769, 0.398], [5.984, 7.406, 7.571], [8.289, 10.537, 5.081], [9.532, 6.294, 1.268], [7.941, 5.654, 7.358], [2.946, 3.395, 9.914], [3.591, 6.37, 0.069], [6.975, 3.434, 8.161], [7.694, 9.807, 2.738], [7.414, 7.434, 3.737], [9.86, 0.894, 2.47], [3.154, 0.692, 6.578], [2.327, 1.652, 2.405], [0.844, 1.585, 6.179], [4.823, 6.972, 2.663], [0.915, 2.948, 1.004], [1.823, 7.133, 3.89], [7.869, 5.114, 4.806], [0.616, 5.21, 9.652], [0.086, 6.588, 7.157], [3.329, 3.647, 4.523], [10.031, 6.756, 3.911], [0.931, 1.478, 9.277], [9.407, 7.015, 9.423], [2.497, 10.117, 3.948], [6.374, 1.939, 5.772], [5.63, 10.154, 5.919], [4.342, 8.938, 8.794], [9.098, 2.582, 4.819], [1.186, 7.73, 0.173], [9.707, 3.747, 6.936], [3.508, 1.106, 9.112], [4.345, 2.879, 7.532], [0.725, 4.178, 4.655], [2.056, 4.096, 7.453], [7.045, 6.506, 1.388], [2.759, 8.755, 6.024], [2.556, 10.393, 0.469], [10.222, 8.863, 2.341], [5.069, 9.52, 3.235], [0.151, 9.791, 7.846], [7.77, 9.455, 8.316], [8.413, 8.114, 6.014], [6.698, 2.329, 0.255], [5.812, 4.893, 6.266], [4.151, 5.7, 8.077], [6.189, 1.02, 8.798], [9.082, 1.032, 7.987], [9.2, 3.824, 2.303], [5.174, 8.812, 0.457], [4.326, 1.616, 0.76], [2.804, 8.468, 2.015], [10.391, 9.645, 10.278], [2.281, 7.481, 8.703], [5.424, 4.475, 10.165]], "Zr": [[10.415, 4.392, 0.671], [7.629, 3.572, 6.124], [2.256, 2.103, 7.803], [6.441, 0.255, 4.271]]}}, "structure_relaxed_by_dft": {"cubic_cell_side_angstrom": 10.708, "positions_angstrom": {"Al": [[8.279, 7.031, 0.114], [10.283, 0.331, 9.175], [10.574, 2.937, 5.63], [8.954, 2.214, 3.096]], "Hf": [[0.821, 7.307, 2.119], [9.225, 10.232, 1.212], [3.481, 10.7, 2.324], [8.182, 5.546, 2.874], [5.065, 5.545, 1.279], [2.591, 5.278, 9.315], [6.9, 6.781, 5.733], [0.774, 6.095, 5.294], [2.252, 1.648, 0.157], [4.961, 2.455, 9.683], [3.17, 8.437, 10.595], [2.183, 3.616, 2.867], [3.579, 8.108, 4.007], [6.15, 5.354, 8.441], [1.6, 10.34, 5.664], [6.335, 8.362, 2.068], [5.7, 2.579, 2.056], [8.992, 9.933, 6.841], [0.325, 8.044, 9.054], [7.991, 2.139, 9.402], [5.09, 0.897, 7.078], [3.783, 4.449, 6.2], [9.06, 8.734, 4.089], [9.706, 5.252, 8.244], [3.903, 7.641, 7.197], [6.324, 8.645, 9.281]], "O": [[3.929, 4.008, 1.918], [2.722, 6.153, 5.974], [9.051, 3.942, 9.812], [6.844, 6.728, 9.745], [6.434, 4.409, 2.485], [4.967, 7.385, 5.32], [1.206, 5.279, 1.983], [9.199, 1.039, 10.533], [7.269, 1.776, 2.998], [4.824, 1.262, 3.307], [10.564, 9.421, 5.276], [7.779, 8.753, 0.402], [5.985, 7.401, 7.567], [8.27, 10.513, 5.07], [9.509, 6.294, 1.269], [7.927, 5.63, 7.349], [2.94, 3.369, 9.856], [3.581, 6.365, 0.07], [6.936, 3.43, 8.169], [7.68, 9.79, 2.733], [7.39, 7.419, 3.73], [9.857, 0.893, 2.47], [3.132, 0.694, 6.564], [2.323, 1.643, 2.385], [0.833, 1.583, 6.166], [4.797, 6.955, 2.669], [0.948, 2.975, 0.993], [1.792, 7.159, 3.903], [7.855, 5.101, 4.804], [0.623, 5.224, 9.641], [0.1, 6.582, 7.155], [3.322, 3.627, 4.51], [9.995, 6.727, 3.906], [0.935, 1.451, 9.262], [9.38, 6.994, 9.411], [2.492, 10.1, 3.935], [6.35, 1.925, 5.772], [5.603, 10.118, 5.923], [4.345, 8.945, 8.771], [9.07, 2.572, 4.813], [1.19, 7.715, 0.168], [9.686, 3.74, 6.926], [3.53, 1.088, 9.066], [4.332, 2.877, 7.506], [0.718, 4.167, 4.638], [2.041, 4.105, 7.433], [7.025, 6.493, 1.389], [2.752, 8.747, 6.011], [2.565, 10.369, 0.448], [10.209, 8.846, 2.343], [5.057, 9.497, 3.238], [0.163, 9.763, 7.835], [7.799, 9.427, 8.323], [8.403, 8.093, 6.011], [6.693, 2.351, 0.248], [5.805, 4.886, 6.259], [4.145, 5.697, 8.049], [6.201, 1.012, 8.78], [9.071, 1.028, 7.965], [9.184, 3.817, 2.302], [5.161, 8.802, 0.459], [4.327, 1.605, 0.747], [2.793, 8.45, 2.009], [10.369, 9.612, 10.265], [2.294, 7.47, 8.681], [5.382, 4.477, 10.152]], "Zr": [[10.396, 4.399, 0.677], [7.603, 3.565, 6.12], [2.239, 2.108, 7.788], [6.42, 0.261, 4.276]]}}, "run_times": ["melt and quench on the learned potential PET-MAD-S 1.6 (with VASP's single points, to correct its pressure), 6 runs (100 to 102 atoms): 3,265 to 7,566 s each on 4 vCPUs (AMD EPYC, Intel Xeon).", "r²SCAN+rVV10 relaxation in VASP, 6 runs (100 to 102 atoms): 274 to 458 s each on 16 vCPUs (AMD EPYC, Intel Xeon).", "r²SCAN response to a field in VASP, 4 runs (100 to 102 atoms): 745 to 2,833 s each on 16 vCPUs (AMD EPYC, Intel Xeon).", "r²SCAN+rVV10 force constants in VASP, 4 runs (100 to 102 atoms): 513 to 777 s each on 16 vCPUs (AMD EPYC, Intel Xeon).", "r²SCAN+rVV10 elastic constants in VASP, 6 runs (100 to 102 atoms): 849 to 1,297 s each on 16 vCPUs (AMD EPYC, Intel Xeon).", "HSE06 levels in VASP, 4 runs (100 to 102 atoms): 192 to 214 s each on 16 vCPUs (AMD EPYC, Intel Xeon).", "r²SCAN optical spectrum in VASP, 4 runs (100 to 102 atoms): 576 to 693 s each on 16 vCPUs (AMD EPYC, Intel Xeon)."]}